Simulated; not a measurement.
{"formula": "MnCuGa", "space_group": "P6_3/mmc", "property": "magnetic ground state among collinear orders", "method": {"name": "r²SCAN", "program": "dft", "known_error": "On metals of V to Ni other than oxides and halides in our tests, it told rightly whether a magnet has a net moment or is an antiferromagnet in 82 of 96, made strong magnets' net moments 14% too large on average, and gave moments to 13 of 22 that have no magnetic order. Its competing phases and elements may have used one too. Put on one zero, their energies agreed within 0.13 meV per atom in nine of ten, but about one magnetic run in fifty ended in another state."}, "notes": ["The moments are spins alone, and a site's is that within a sphere whose radius is about 0.4 of its atom's shortest bond.", "Plain r²SCAN's moments in the antiferromagnetic metals that we tested were about right where the measured ones are large, but 1 to 2 μB too high where those are about 2 μB or less. Plain r²SCAN also gives moments, small or large, to many metals that have no magnetic order.", "r²SCAN's large moments on Mn made several metals' volumes over 5% too large in our tests."], "caution": "Some of these results are doubtful; see the notes after them.", "structure": {"cell": {"a": 4.164, "c": 5.498}, "sites": [["Mn", "2a", 0, 0, 0], ["Cu", "2c", "1/3", "2/3", 0.25], ["Ga", "2d", "1/3", "2/3", 0.75]], "relaxed_in": "r²SCAN", "starting_structure": "a calculated one from the Alexandria database"}, "values": {"magnetic_order": "antiferromagnetic", "kind_of_order_is_decided_in_this_method": true, "net_moment_μB_per_formula_unit": 0.0, "site_moments_μB": {"Mn": [3.85, -3.85]}, "list_of_orders": [{"order": "the ground state's order (spins opposed in none of the Mn–Mn pairs at 2.72 Å, 2/3 at 4.16 Å and 2/3 at 7.21 Å)", "energy_meV_per_magnetic_atom": -32}, {"order": "spins opposed in none of the Mn–Mn pairs at 2.72 Å, 2/3 at 4.16 Å and 1/3 at 7.21 Å", "energy_meV_per_magnetic_atom": -12.9}, {"order": "spins opposed in half of the Mn–Mn pairs at 2.72 Å, none at 4.16 Å and none at 7.21 Å", "energy_meV_per_magnetic_atom": -11.8}, {"order": "parallel spins", "energy_meV_per_magnetic_atom": 0}, {"order": "spins opposed in all of the Mn–Mn pairs at 2.72 Å, none at 4.16 Å and none at 7.21 Å", "energy_meV_per_magnetic_atom": 21}]}, "ground_state": {"method": "r²SCAN", "program": "dft", "energy_above_hull_meV_per_atom": 0}, "notes_on_the_results": {"notes": ["By their coarse meshes of k-points, the list's energies can be several meV off.", "Spins are parallel out to 2.75 Å, and opposed in 2/3 of the Mn–Mn pairs at 4.16 Å and in 2/3 at 4.99 Å. The spins form alternating (100) layers, 3.6 Å apart.", "This is the lowest state found from seven collinear starts. The list's distances and energies, per Mn, are from rougher runs with fewer k-points, on the structure relaxed from parallel spins. With the two compared states relaxed and with the full k-points, this state lies 34 meV per Mn below parallel spins. The list leaves out further states, from +72 up."]}}